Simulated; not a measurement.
{"formula": "Cu2CdGeTe2Se2", "space_group": "Fmm2", "property": "point defect", "of": {"defect": "Te vacancy"}, "method": {"name": "HSE06 supercell at one k-point, with the atoms held where r²SCAN+rVV10 left them after a search in PBEsol, and corrected for its size", "program": "VASP 6.6.1, with our DFT code for the band gap and the permittivities, and pydefect 0.10.1 for the correction", "known_error": "Seven anion vacancies' levels were 0.5 eV from measured ones on average; those tests had no host whose gap r²SCAN closes."}, "notes": ["The remaining notes are on the crystal's structure and ground state.", "r²SCAN+rVV10 puts Cu's and Ag's filled d levels too high, so such a compound's gap is typically 0.6 to 1.1 eV too narrow, and can close."], "caution": "Some of these results are doubtful; see the notes after them.", "structure": {"cell": {"a": 8.407, "b": 8.452, "c": 11.439}, "sites": [["Cu", "8b", 0.25, 0.25, 0], ["Cd", "4a", 0, 0, 0.2255], ["Ge", "4a", 0, 0, 0.732], ["Te", "8c", 0, 0.2381, 0.8752], ["Se", "8d", 0.2285, 0, 0.6016]], "relaxed_in": "r²SCAN+rVV10", "starting_structure": "a calculated one from the Open Quantum Materials Database"}, "values": {"host_band_gap_eV": 0.61, "stable_charges": [0], "further_charges_may_be_stable": true, "transition_levels": []}, "ground_state": {"method": "r²SCAN+rVV10", "program": "our DFT code", "energy_above_hull_meV_per_atom": 30, "magnetic_order": "none"}, "notes_on_the_results": {"notes": ["Charges from +2 to 0 were calculated, in a supercell of 48 atoms whose images lie 11.0 Å apart. There, at one mean-value k-point, away from Γ, VASP relaxed six defect structures with PBEsol, and then, with r²SCAN+rVV10, the best at each charge that the defect held. A relaxation stops, often at its first step in the second functional, once it is predicted to gain under 4 meV more in the first or 8 meV in the second, and that gain is counted. One that runs out of steps may have up to 50 meV left. The size correction (after Kumagai and Oba) uses a static permittivity of 12.8 to 13.6 by axis, from our DFT code's perturbation theory with r²SCAN. That functional gives this crystal a direct gap of only 0.06 eV, so the permittivity is a rough one, from a coarse k-mesh that avoids the points of high symmetry.", "VASP then ran HSE06 on one of the defect's structures and on the perfect cell, with the atoms held. Those are the states that were stable in r²SCAN or might become so, and the hybrid hasn't tested any other charge. The valence-band top is the perfect cell's highest level, moved by r²SCAN's step from its k-point to the true top, and the gap of 0.6 eV is HSE06's by our DFT code. Spin–orbit coupling is left out, and may narrow that gap by up to a few tenths of an eV.", "The defect is neutral at every Fermi level, with no level found in the gap. No positive state was found to be stable in the gap. No negative state was found to be stable in the gap.", "Counting from the valence-band top, the study from r²SCAN+rVV10's energies, in the same gap, has no level in the gap.", "At a charge of 0, its 2 nearest Cu (at first 2.54 Å away) move about 0.55 Å outwards, its nearest Ge (at first 2.59 Å away) moves about 0.45 Å inwards, and its nearest Cd (at first 2.80 Å away) moves about 0.55 Å inwards.", "No run was made at a negative charge, since the search stops where PBEsol shows no level of the defect's own for more electrons, so such a state isn't ruled out.", "In r²SCAN+rVV10 the crystal's bands meet or nearly do, so its step to the valence-band top is rough."]}, "run_times": {"this_property": ["Our DFT code, r²SCAN single point, 2 runs (8 atoms): 12 s (4×4×4 k-mesh) and 37 s (432 k-points) on 4 vCPUs (AMD EPYC).", "Our DFT code, r²SCAN single point with band energies (8 atoms, 245 k-points, bands at 183 k-points): 16 s on 16 vCPUs (AMD EPYC).", "Our DFT code, r²SCAN single point with band energies, 3 runs (8 atoms): from 17 s (5×5×5 k-mesh, bands at 4 k-points) to 25 s (245 k-points, bands at 4 k-points) on 4 vCPUs (AMD EPYC), summing to 64 s.", "Our DFT code, HSE06 single point with band energies, 2 runs (8 atoms, 75 k-points): 90 s (bands at 4 k-points) and 1.7 min (bands at 3 k-points) on 16 vCPUs (AMD EPYC).", "Our DFT code, HSE06 single point (8 atoms, 75 k-points): 66 s on 16 vCPUs (AMD EPYC).", "Our DFT code, r²SCAN DFPT permittivity and Born charges with their ground state (8 atoms, 45 k-points): 14 min on 4 vCPUs (AMD EPYC).", "Our DFT code, r²SCAN DFPT Γ-point phonons with their ground state (8 atoms, 45 k-points): 14 min on 16 vCPUs (AMD EPYC).", "pydefect, finite-size charge corrections, 3 runs: 2 to 3 s each on 4 vCPUs, summing to 8 s.", "Its runs, timed or not, include those on the perfect crystal, and the semilocal search for the defect's structures."]}}